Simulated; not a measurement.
{"formula": "NaLiBaGeS4", "space_group": "I-4", "property": "electric field gradients and quadrupole couplings", "method": {"name": "r²SCAN", "program": "dft", "known_error": "In our tests on 74 crystals, 83 quadrupole couplings of various elements lay typically 10% from the measured ones, and within 25% four times in five, though small ones can be far off."}, "notes": ["The gradients are for atoms at rest. Vzz is the tensor's principal value of largest size. A coupling is the size of eQVzz/h, for the isotope's tabulated quadrupole moment Q (Stone, IAEA, INDC(NDS)-0833, 2021).", "The remaining notes are on the crystal's structure and ground state.", "The gap in r²SCAN is typically 20 to 30% too narrow, by our tests."], "structure": {"cell": {"a": 6.873, "c": 8.029}, "sites": [["Na", "2a", 0, 0, 0], ["Li", "2b", 0, 0, 0.5], ["Ba", "2c", 0, 0.5, 0.25], ["Ge", "2d", 0, 0.5, 0.75], ["S", "8g", 0.1716, 0.2953, 0.5939]], "relaxed_in": "r²SCAN", "starting_structure": "a calculated one from the Open Quantum Materials Database"}, "values": {"sites": {"Na": {"Vzz_1e21_V_per_m2": 1.69, "asymmetry": 0.0, "Vzz_axis": "along c", "isotope": "23Na", "quadrupole_coupling_size_MHz": 4.26, "highest_NQR_line_MHz": 2.13}, "Li": {"Vzz_1e21_V_per_m2": 0.175, "asymmetry": 0.0, "isotope": "7Li", "quadrupole_coupling_size_MHz": 0.169, "highest_NQR_line_MHz": 0.085}, "Ba": {"Vzz_1e21_V_per_m2": -3.99, "asymmetry": 0.0, "isotope": "137Ba", "quadrupole_coupling_size_MHz": 22.8, "highest_NQR_line_MHz": 11.4}, "Ge": {"Vzz_1e21_V_per_m2": 0.86, "asymmetry": 0.0, "isotope": "73Ge", "quadrupole_coupling_size_MHz": 4.06, "highest_NQR_line_MHz": 0.677}, "S": {"Vzz_1e21_V_per_m2": 14.1, "asymmetry": 0.09, "isotope": "33S", "quadrupole_coupling_size_MHz": 23.7, "highest_NQR_line_MHz": 11.9}}}, "ground_state": {"method": "r²SCAN", "program": "dft", "energy_above_hull_meV_per_atom": 0, "magnetic_order": "none"}, "run_times": {"this_property": ["r²SCAN single point with electric field gradients (8 atoms, 192 k-points): 10 s on 4 vCPUs (Intel Xeon)."]}}